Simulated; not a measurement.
{"formula": "Li7TcO6", "space_group": "R3", "property": "band gap", "method": {"name": "HSE06, without phonons or spin–orbit coupling", "program": "dft", "known_error": "In our one test on a magnet of a 4d or 5d metal HSE06's gap was about 2 eV wider than the measured one, and in 44 magnetic insulators of 3d metals it missed by 0.7 eV on average."}, "notes": ["Coordinates of k are in the reciprocal axes of the conventional cell.", "The remaining notes are on the crystal's structure and ground state.", "Without a U, r²SCAN can turn an insulating oxide or halide with moments into a metal.", "r²SCAN can give a metal moments that are too large, or that the real one lacks, and can choose the wrong order."], "caution": "Some of these results are doubtful; see the notes after them.", "values": {"band_gap_eV": 1.36, "gap_type": "direct", "valence_top_at": "zone-boundary point k = (0, 0.5, 1)", "conduction_bottom_at": "zone-boundary point k = (0, 0.5, 1)", "least_direct_gap_eV": 1.36}, "structure": {"cell": {"a": 5.504, "c": 14.276}, "sites": [["Li", "3a", 0, 0, 0], ["Li", "9b", 0.0092, 0.6214, 0.4579], ["Li", "9b", 0.013, 0.2861, 0.567], ["Tc", "3a", 0, 0, 0.3467], ["O", "9b", 0.0483, 0.3743, 0.0938], ["O", "9b", 0.0547, 0.7006, 0.932]], "relaxed_in": "r²SCAN", "starting_structure": "a calculated one from the Open Quantum Materials Database"}, "ground_state": {"method": "r²SCAN", "program": "dft", "energy_above_hull_meV_per_atom": 46, "band_gap_eV": 0.0, "magnetic_order": "ferromagnetic", "kind_of_order_is_decided_in_this_method": false}, "notes_on_the_results": {"notes": ["Both edges belong to the majority spin.", "HSE06 can hold up moments and open a false gap in a compound of a 4d or 5d metal that is really a metal, as many ruthenates and molybdates are.", "The structure was relaxed as a metal's, since r²SCAN leaves it no gap.", "The remaining notes are on the crystal's structure and ground state.", "The magnetic order is undecided, since the lowest states are too close to rank with confidence.", "A distortion to a lower symmetry strains the crystal by up to 1.8% and shifts atoms by up to 0.07 Å, which is averaged out in the structure that is given."]}, "run_times": {"this_property": ["HSE06 single point with band energies (14 atoms, 5×5×5 k-mesh, bands at 11 k-points, spin-polarised): 1.7 min on 16 vCPUs (Intel Xeon)."]}}